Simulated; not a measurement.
{"formula": "Na2UF6", "space_group": "P-3", "property": "dielectric response", "method": {"name": "r²SCAN+U (U = 1 eV on uranium) finite displacements for the vibrations and the Born charges, by forces and Berry phases, and HSE06 perturbation theory for the electronic permittivity, at 0 K, in its magnetic order and averaged over that order's domains", "program": "dft", "known_error": "In our tests of this method on magnetic insulators in which HSE06 gave a value, most of them with a U, the electronic permittivity was typically 5% from the measured one (12 crystals, whose mean errors reached 10%), and the static one typically 7% (15, many measured at room temperature, whose mean errors reached 21%)."}, "notes": ["Perturbation theory here doesn't take r²SCAN with spin, so the electronic permittivity is HSE06's, on the same structure.", "The indices and the reflectance, at normal incidence, hold well below the gap and above the vibrations, and the polarisability is by Clausius and Mossotti's relation.", "Tensors have x along a and y in the plane of a and b, and a Born tensor is that of the atom at its site's listed position, with a row for each direction of the field. An element's sites are numbered in the structure's order.", "The listed frequencies are harmonic, at Γ and transverse, with each degenerate set given once. Stability away from Γ wasn't calculated.", "The values leave out spin–orbit coupling.", "The remaining notes are on the crystal's structure and ground state.", "The ground state's moments on uranium are the spins alone, without the orbital moments that spin–orbit coupling brings. The real moments on uranium, and their order, may be quite different, or they may vanish.", "In our tests on UO₂, CeO₂ and CeF₃, the gap in r²SCAN+U was about 1 to 3 eV too narrow (against the measured gaps in Chen and Kaltsoyannis, J. Phys. Chem. C 126, 11426, 2022; Lukens et al., Chemical Science, 2023; and Itoh et al., Journal of Luminescence, 2009).", "With spin–orbit coupling a gap in r²SCAN+U is usually too narrow, so it needn't be nearer the real one than the gap without.", "r²SCAN+U can choose the wrong magnetic order, or give one to a crystal that really has none."], "caution": "The crystal's structure or ground state is in some doubt; see the notes after the results.", "structure": {"cell": {"a": 6.085, "c": 7.165}, "sites": [["Na", "1a", 0, 0, 0], ["Na", "1b", 0, 0, 0.5], ["Na", "2d", "1/3", "2/3", 0.1255], ["U", "2d", "1/3", "2/3", 0.6428], ["F", "6g", 0.0841, 0.3917, 0.393], ["F", "6g", 0.0925, 0.384, 0.8559]], "relaxed_in": "r²SCAN+U (U = 1 eV on uranium)", "starting_structure": "a measured one from the Crystallography Open Database"}, "values": {"static_permittivity": 10.7, "electronic_permittivity": 2.29, "ionic_permittivity": 8.45, "refractive_index": 1.51, "principal_refractive_indices": [1.513, 1.514, 1.514], "birefringence": 0.0, "reflectance_below_the_gap": 0.042, "electronic_polarisability_Å3_per_formula_unit": 8.25, "static_permittivity_tensor": [[9.08, 0, 0], [0, 9.08, 0], [0, 0, 14.1]], "electronic_permittivity_tensor": [[2.29, 0, 0], [0, 2.29, 0], [0, 0, 2.29]], "born_charges_e": [{"site": "Na1", "mean": 1.23, "tensor": [[1.22, 0.09, 0], [-0.09, 1.22, 0], [0, 0, 1.25]]}, {"site": "Na2", "mean": 1.07, "tensor": [[1.22, -0.02, 0], [0.02, 1.22, 0], [0, 0, 0.79]]}, {"site": "Na3", "mean": 1.13, "tensor": [[1.03, -0.03, 0], [0.03, 1.03, 0], [0, 0, 1.33]]}, {"site": "U", "mean": 4.9, "tensor": [[4.92, 0, 0], [0, 4.92, 0], [0, 0, 4.86]]}, {"site": "F1", "mean": -1.22, "tensor": [[-1.64, -0.34, -0.37], [-0.33, -1.02, -0.35], [-0.31, -0.33, -1.01]]}, {"site": "F2", "mean": -1.17, "tensor": [[-0.88, -0.24, 0.23], [-0.24, -1.24, 0.54], [0.22, 0.54, -1.39]]}], "infrared_active_frequencies_cm-1": [47, 114, 128, 162, 164, 174, 174, 190, 213, 218, 241, 254, 279, 320, 331, 360, 383, 495], "permittivity_that_each_adds": [1.73, 0.03, 0.82, 0.11, 0.81, 0.79, 0.68, 0.78, 0.8, 0.18, 0.0, 0.74, 0.16, 0.02, 0.09, 0.37, 0.31, 0.01], "other_optical_frequencies_cm-1": [109, 110, 143, 152, 174, 177, 188, 231, 243, 290, 302, 312, 353, 356, 373, 498], "highest_polar_longitudinal_frequency_cm-1": 513}, "ground_state": {"method": "r²SCAN+U", "program": "dft", "energy_above_hull_meV_per_atom": 0, "magnetic_order": "antiferromagnetic", "kind_of_order_is_decided_in_this_method": false}, "notes_on_the_results": {"notes": ["Of the 8.45 that the ions add to the mean permittivity, 1.73 comes from the vibration at 47 cm⁻¹ (kinetic energy 76% Na and 20% F), 0.82 from that at 128 cm⁻¹ (67% Na and 30% F) and 0.81 from that at 164 cm⁻¹ (50% F and 48% Na). The polar vibrations' mean frequency, weighted by what each adds and taken over inverse squares, is 93 cm⁻¹.", "The lowest optical vibration's kinetic energy is 76% Na and 20% F, and the highest one's 94% F.", "The structure's symmetry forbids piezoelectricity.", "For comparison, the crystal was relaxed again and calculated wholly in PBEsol, with a U of 4 eV on uranium. Its volume there is 1.0% larger. Its gap on the k-mesh is then 3.79 eV. That gives a mean electronic permittivity of 2.44 and a static one of 11.6, with the lowest vibration at 47 cm⁻¹. That relaxation, and any run in PBEsol with phonons or Berry phases, count in this record's times, but not in its values.", "The remaining notes are on the crystal's structure and ground state.", "The crystal's relaxation began in space group P3 with 18 atoms in the primitive cell, and ended within 0.03 Å of the higher symmetry of space group P-3.", "The magnetic order is undecided, since the lowest states are too close to rank with confidence.", "The gap depends on the order: in r²SCAN+U and on the same k-points, another state, with a net moment of 2.0 μB per formula unit, has a gap that is 0.14 eV narrower."]}, "run_times": {"this_property": ["r²SCAN+U finite-difference Γ-point phonons with their ground state (18 atoms, 81 k-points, spin-polarised): 39 min on 16 vCPUs (AMD EPYC).", "r²SCAN+U single point with Berry-phase polarisation, 37 runs (18 atoms, 100 k-points, spin-polarised): 42 s to 2.3 min each on 16 vCPUs (AMD EPYC), summing to 53 min.", "HSE06 single point (18 atoms, 18 k-points, spin-polarised): 5.5 min on 16 vCPUs (AMD EPYC).", "HSE06 DFPT permittivity and Born charges with their ground state (18 atoms, 18 k-points, spin-polarised): 27 min on 16 vCPUs (AMD EPYC).", "PBEsol+U single point, 4 runs (18 atoms, spin-polarised): from 11 s (3×3×3 k-mesh, light settings) to 33 s (4×4×4 k-mesh) on 4 vCPUs (AMD EPYC), summing to 79 s.", "PBEsol+U single point (18 atoms, 180 k-points, spin-polarised): 25 s on 16 vCPUs (AMD EPYC).", "PBEsol+U search for the lowest filling of the orbitals, 2 runs (18 atoms, 12 k-points, spin-polarised, light settings): 10 to 27 s each on 4 vCPUs (AMD EPYC).", "PBEsol+U relaxation (18 atoms, 4×4×4 k-mesh, spin-polarised, 5 steps): 30 s on 16 vCPUs (AMD EPYC).", "PBEsol+U single point with band energies, 2 runs (18 atoms, 180 k-points, spin-polarised): 25 s (bands at 43 k-points) and 31 s (bands at 76 k-points) on 16 vCPUs (AMD EPYC).", "PBEsol+U DFPT Γ-point phonons, permittivity and Born charges with their ground state (18 atoms, 4×4×4 k-mesh, spin-polarised): 15 min on 16 vCPUs (AMD EPYC).", "Together these used 38 vCPU-hours."]}}